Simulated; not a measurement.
{"formula": "Ga2S3", "space_group": "R-3m", "property": "point defect", "of": {"defect": "S vacancy", "site_is_one_of": [["S", "3a", 0, 0, 0], ["S", "6c", 0, 0, 0.2256]]}, "method": {"name": "r²SCAN+rVV10 supercell at one k-point, searched from several starting structures in PBEsol, corrected for its size, and set against HSE06's band edges", "program": "VASP 6.6.1, with our DFT code for the band edges and the permittivity, and pydefect 0.10.1 for the correction", "known_error": "Seven anion vacancies' levels were 0.6 eV from measured ones on average; formation energies were 0.5 eV off for Schottky and Frenkel pairs, nearly all in halides, and a like calculation of neutral oxygen vacancies was 0.8 eV off."}, "notes": ["Charges from +2 to 0 were calculated, in a supercell of 60 atoms whose images lie 10.6 Å apart. There, at one mean-value k-point, away from Γ, VASP relaxed seven defect structures with PBEsol, and then, with r²SCAN+rVV10, the best at each charge that the defect held. A relaxation stops, often at its first step in the second functional, once it is predicted to gain under 4 meV more in the first or 8 meV in the second, and that gain is counted. One that runs out of steps may have up to 50 meV left. The size correction (after Kumagai and Oba) uses a static permittivity taken as 9 to over 200 by axis. In our DFT code's perturbation theory with r²SCAN a polar vibration is imaginary, at 176i cm⁻¹, so the crystal has no static permittivity of its own, and that vibration is taken as real and very soft."], "caution": "Some of these results are doubtful; see the notes after them.", "structure": {"cell": {"a": 3.527, "c": 26.258}, "sites": [["Ga", "6c", 0, 0, 0.3979], ["S", "3a", 0, 0, 0], ["S", "6c", 0, 0, 0.2256]], "relaxed_in": "r²SCAN+rVV10", "starting_structure": "a calculated one from the Materials Cloud three-dimensional crystals database, as copied in the data set Massive Atomic Diversity"}, "values": {"stable_charges": null, "transition_levels": null, "formation_energy_with_fermi_level_at_valence_band_top_eV": null, "formation_energy_with_fermi_level_in_mid_gap_eV": null}, "ground_state": {"method": "r²SCAN+rVV10", "program": "our DFT code", "energy_above_hull_meV_per_atom": 144, "magnetic_order": "none"}, "notes_on_the_results": {"notes": ["By its imaginary polar vibration the perfect crystal would distort at 0 K, and these numbers are for the undistorted form.", "In our DFT code's perturbation theory with r²SCAN a polar vibration at Γ is imaginary, at 176i cm⁻¹, so the crystal would distort, unless zero-point motion or heat holds it. The numbers below are for its undistorted form, and may include some of that distortion's gain. Any correction for the cell's size uses a stand-in for its permittivity. So they are printed only as calculated, and, whatever is said below, none counts as a value.", "The band edges are HSE06's, by our DFT code, 1.0 eV apart. Aligned by the mean electrostatic potential, HSE06's valence-band top lies 0.35 eV below r²SCAN+rVV10's, and its conduction-band bottom 0.16 eV above r²SCAN+rVV10's, whose gap is 0.50 eV with the supercell's settings. Unless it is said below, a deep level stays put while those edges move, so its depth changes by that edge's shift.", "The defect's levels aren't settled, since at a charge of +2, +1 and 0 the whole cell rearranged. Started from the same rearrangement, the perfect supercell falls by 1.46 eV in PBEsol, so at the search's rough settings the crystal itself isn't stable.", "These further numbers aren't settled. States at a charge of +2, +1 and 0 aren't counted, since the whole cell rearranged. If they are counted, then by r²SCAN+rVV10's own states, at +2, +1 and 0, the charge is +2 throughout the gap, the uncounted state at a charge of +1 misses being stable by 1.09 eV and the uncounted state at a charge of 0 misses being stable by 2.10 eV. A carrier in a wide orbital is counted from its band edge there, and moves with it from r²SCAN to HSE06. The energy of so spread an electron depends on the cell. At its one k-point, the perfect crystal's lowest empty level lies 0.62 eV above the conduction-band bottom. A rearranged cell's energy may include the 1.46 eV that the perfect supercell gains too. The formation energy in mid-gap is then −3.37 eV, under the conditions of growth that favour the defect most.", "The remaining notes are on the crystal's structure and ground state.", "The crystal lies 144 meV per atom above another structure of this formula, a measured one (COD 8101056) in space group Cc.", "At its size, the gap in r²SCAN+rVV10 is typically 20 to 40% too narrow, by our tests, and can be under half the real one."]}, "run_times": {"this_property": ["Our DFT code, r²SCAN single point, 2 runs (5 atoms): 2 s (100 k-points) and 5 s (512 k-points) on 4 vCPUs.", "Our DFT code, r²SCAN single point with band energies, 3 runs (5 atoms): from 4 s (338 k-points, bands at 51 k-points) to 5 s (338 k-points, bands at 144 k-points) on 4 vCPUs, summing to 13 s.", "Our DFT code, HSE06 single point with band energies (5 atoms, 169 k-points, bands at 3 k-points): 33 s on 16 vCPUs (AMD EPYC).", "Our DFT code, r²SCAN DFPT Γ-point phonons, permittivity and Born charges with their ground state (5 atoms, 338 k-points, further k-points of its own for the field's response): 80 s on 4 vCPUs (Intel Xeon 6975P-C).", "pydefect, finite-size charge corrections, 6 runs: 3 s each on 4 vCPUs (Intel Xeon), summing to 18 s.", "Its runs, timed or not, include those on the perfect crystal, and any on an element, but not those behind its hull of competing phases."]}}